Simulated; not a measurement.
{"material": "amorphous Hf₅₄Si₂₄Al₁₁Ti₁₁ oxide", "nominal_atomic_percent": {"Al": 3.74, "Hf": 18.34, "O": 66.04, "Si": 8.15, "Ti": 3.74}, "how_its_cells_were_made": "The learned potential PET-MAD-S 1.6 cooled 6 melts of about 100 atoms (starting temperature 4000 to 4500 K) at 87 to 99 K/ps, with its pressure corrected to DFT's, to 45% of their starting temperature, and then to 300 K in a few ps. VASP, in r²SCAN+rVV10 without spin, then relaxed each glass's atoms and volume at 0 K. Springs kept the hot anions from pairing. So fast a quench leaves more disorder than a real glass has, and the composition may really crystallise or unmix.", "cell": "Number 2 of 6. One cell's values scatter about the glass's.", "atoms_in_the_cell": {"Al": 4, "Hf": 19, "O": 66, "Si": 8, "Ti": 3}, "structure": {"method": "A learned potential's quench, last relaxed in r²SCAN+rVV10 by our DFT code.", "cubic_cell_side_angstrom": 10.81, "positions_angstrom": {"Al": [[7.77, 10.22, 8.1], [10.62, 8.75, 10.66], [3.93, 1.12, 6.91], [8.97, 6.16, 10.63]], "Hf": [[1.18, 5.74, 9.33], [1.73, 10.4, 5.55], [3.81, 4.48, 7.67], [6.76, 5.44, 5.65], [9.21, 0.23, 5.1], [2.42, 7.6, 0.98], [7.81, 9.44, 0.73], [3.46, 4.09, 0.23], [0.22, 10.29, 2.47], [9.57, 3.65, 6.32], [3.88, 5.82, 3.59], [6.01, 1.27, 10.48], [8.27, 8.08, 4.28], [5.58, 9.27, 5.79], [8.79, 3.29, 9.77], [2.49, 10.39, 9.47], [7.45, 2.0, 2.4], [0.02, 2.49, 3.52], [5.23, 8.84, 9.31]], "O": [[1.73, 1.15, 10.28], [7.17, 10.38, 9.77], [6.75, 0.34, 1.34], [9.74, 9.34, 3.72], [3.69, 9.89, 5.11], [7.31, 8.42, 2.47], [7.46, 2.62, 0.48], [0.75, 1.39, 1.88], [5.31, 9.41, 3.55], [10.71, 6.91, 8.06], [6.98, 2.24, 8.88], [9.63, 2.88, 8.04], [8.33, 5.97, 4.15], [1.66, 8.52, 6.53], [9.65, 7.76, 5.94], [9.11, 9.19, 8.25], [10.14, 2.28, 10.74], [0.6, 2.89, 5.52], [2.8, 1.52, 5.62], [0.06, 5.23, 6.1], [0.67, 9.4, 9.17], [5.82, 8.73, 0.59], [1.61, 3.49, 0.67], [2.21, 2.96, 3.6], [5.64, 2.06, 3.33], [8.76, 5.84, 1.49], [9.16, 1.02, 2.9], [8.06, 0.74, 6.96], [7.33, 3.41, 6.19], [2.83, 5.95, 10.65], [5.5, 0.54, 6.38], [10.13, 4.26, 3.11], [0.41, 0.59, 4.31], [4.46, 2.21, 0.68], [4.22, 8.41, 7.32], [2.66, 0.07, 7.55], [4.66, 2.6, 7.51], [3.52, 0.55, 2.79], [9.72, 10.03, 0.84], [1.21, 9.27, 1.01], [5.79, 5.36, 7.53], [7.58, 3.89, 2.91], [9.17, 2.24, 4.92], [2.4, 4.04, 8.99], [8.93, 7.92, 10.57], [7.57, 9.82, 5.09], [5.22, 6.84, 2.58], [3.78, 8.85, 2.0], [10.64, 10.37, 6.45], [4.56, 0.1, 9.51], [3.98, 4.24, 2.16], [7.64, 5.16, 9.72], [1.91, 9.57, 3.61], [2.31, 6.53, 2.58], [8.57, 5.51, 6.93], [6.57, 7.47, 5.38], [5.24, 4.8, 4.74], [5.86, 7.0, 9.52], [3.5, 6.97, 5.27], [6.44, 9.23, 7.65], [2.92, 4.17, 5.93], [3.32, 8.62, 10.02], [2.66, 6.33, 7.77], [10.13, 4.97, 9.91], [5.0, 4.46, 9.66], [0.65, 7.14, 10.7]], "Si": [[5.52, 8.39, 2.21], [9.94, 6.37, 6.7], [6.15, 5.5, 9.15], [2.98, 7.54, 6.68], [2.18, 2.97, 5.22], [8.71, 5.01, 2.84], [3.6, 9.84, 3.38], [0.85, 2.11, 0.4]], "Ti": [[4.08, 2.27, 2.59], [10.66, 8.87, 7.56], [6.62, 2.01, 7.07]]}}, "density": {"method": "The volume that VASP's r²SCAN+rVV10 gave after the learned potential's quench.", "known_error": "It was 4% from the measured density (root mean square) in 45 oxide glasses and dense films.", "g_per_cm3": 6.47}, "thermal_conductivity": {"method": "Calculated by the harmonic theory of Allen and Feldman, in r²SCAN+rVV10 without spin, by our plane-wave PAW DFT code. That relaxed the cell's atoms again at its volume, to 0.003 eV/Å, and found its force constants by perturbation theory, at 500 eV and Γ. They were interpolated to 4×4×4 wavevectors, with the long-ranged forces of the Born charges. A mode's diffusivity sums its couplings to the others by the heat flux, and we gave that sum's delta function a Gaussian's standard deviation of 1.3 meV, which is four spacings of the lower half of the modes. The modes have Bose–Einstein statistics, and the structure is frozen at every temperature. Anharmonicity, the long free paths of sound waves, any electrons' heat and a film's interfaces are left out.", "known_error": "It usually reads low, and it failed its check on films. For about 55 bulk oxide glasses at room temperature, it gave a median 0.8 of the measured value, and 0.65 to 1.1 for eight in ten. About a quarter of those were measured as diffusivities, which we multiplied by our own heat capacities. For 19 oxide and nitride films the median was 0.8 too, but that range was 0.5 to 1.6, and it predicted the changes between one laboratory's films no better than assuming none. In–Zn and In–Ga–Zn oxides read 0.45 to 0.75, and no oxide of Hf or Zr could be checked. Other temperatures are nearly unchecked, and the cold values can be much lower still, as Si₃N₄'s was at 100 K.", "at_300_k_w_per_m_k": 0.691, "along_x_y_and_z_at_300_k_w_per_m_k": [0.71, 0.68, 0.684], "by_temperature_w_per_m_k": {"100 K": 0.336, "150 K": 0.464, "200 K": 0.562, "250 K": 0.636, "300 K": 0.691, "400 K": 0.763, "500 K": 0.805, "600 K": 0.831}}, "dielectric_response": {"method": "Perturbation theory in r²SCAN+rVV10 by our DFT code, on a shifted 2×2×2 mesh, with the ions' part from the harmonic modes at Γ. One soft mode can dominate that part in a cell.", "known_error": "These weren't themselves checked against measurements. In 356 oxide cells both constants were a median 2% above those of a method in VASP, whose static constant erred by about 25% against measured oxides. That one was 1.6 to 1.8 times too high for five of nine films with much La or Zr, and only 0.4 to 0.6 of the four highest measured constants, those of Nb₂O₅, SrTa₂O₆, LaLuO₃ and a bismuth borate.", "electronic_dielectric_constant": 3.64, "static_dielectric_constant": 12.5, "mean_born_charges_e": {"Al": 2.91, "Hf": 4.87, "O": -2.22, "Si": 3.61, "Ti": 4.48}}, "run_times": ["r²SCAN+rVV10 relaxation, perturbation theory with a field and Allen–Feldman sums in our DFT code (100 atoms): 550 s on 16 vCPUs (AMD EPYC)."]}